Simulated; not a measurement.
{"formula": "YCu2Ga3", "space_group": "P6/mmm", "property": "optical response and colour of a metal", "method": {"name": "r²SCAN", "program": "dft", "known_error": "In our tests on 21 metals, its reflectance near 633 nm missed the measured one by 4 percentage points in the median, but by 19 to 28 in copper, TiN and AuAl₂, and in an earlier test by 38 in VN."}, "notes": ["The spectrum is that of independent particles, without local fields or spin–orbit coupling. The free electrons' damping isn't calculated, but taken as 0.1 eV. The transitions between bands are smeared by 0.1 eV, and their lifetimes, which would smooth peaks and dips, are left out.", "A reflectance is a flat surface's at normal incidence, and the colour is that of its mirror reflection in daylight. They and ε are means over polarisations. The film is free-standing and has that mean ε, and the sunlight is AM1.5G. The sphere is far smaller than the wavelength, and a value for a range is a mean over photon energy.", "r²SCAN puts the filled d bands of Cu too high, so any transitions from them begin too low, in a true metal by some tenths of an eV.", "The lowest plasmon is taken as the first energy at which ε₁ rises through zero with an ε₂ under 2, or under 5 if that zero is sharp. The strongest peak of energy loss can lie far higher. Over 8 eV ε₁ often grazes zero, so the plasmon can be many eV wide, and another zero could have counted. Its energy hasn't been tested against measurement."], "values": {"unscreened_plasma_energy_of_free_electrons_eV": 5.12, "least_unscreened_plasma_energy_over_polarisations_eV": 4.97, "polarisation_of_plasmon_and_onset": "none, as they are those of the mean ε", "lowest_plasmon_eV": 14.6, "interband_onset_eV": null, "reflectance_percent": {"450 nm": 57, "550 nm": 63, "633 nm": 66, "650 nm": 65}, "permittivity_at_633_nm": {"ε1": -6.3, "ε2": 36}, "interband_ε2": {"0.5 eV": 25, "0.75 eV": 18, "1 eV": 20, "1.25 eV": 27, "1.5 eV": 32, "2 eV": 33, "3 eV": 16, "5 eV": 9.1}, "plasmonic_quality_−ε1/ε2_at_633_nm": 0.18, "colour_CIELAB": {"L*": 83, "a*": 1, "b*": 5, "C*": 5}, "sunlight_absorbed_by_an_opaque_piece_percent": 39, "daylight_through_a_10_nm_film_percent": 16, "width_of_hyperbolic_range_eV": 0.0, "absorption_of_a_small_sphere_in_water_um2_per_um3": {"400 to 700 nm": 12, "700 to 1350 nm": 4.0}, "mean_interband_ε2_from_800_to_2500_nm": 24}, "structure": {"cell": {"a": 5.269, "c": 4.025}, "sites": [["Y", "1a", 0, 0, 0], ["Cu", "2c", "1/3", "2/3", 0], ["Ga", "3g", 0.5, 0, 0.5]], "relaxed_in": "r²SCAN", "starting_structure": "a calculated one from the Alexandria database"}, "ground_state": {"method": "r²SCAN", "program": "dft", "energy_above_hull_meV_per_atom": 48, "magnetic_order": "none"}, "notes_on_the_results": {"notes": ["The free electrons' plasma energy is 5.12 eV (5.2 across c and 5.0 along c). The mean ε₁ first rises through zero at 0.94 eV, but with an ε₂ of 23 that is too damped to count as a plasmon. The lowest zero that is sharp, or has little loss, is the plasmon at 14.60 eV.", "Up to 8 eV, the mean ε₂ of the transitions between bands has a local peak of 40 at 1.8 eV. It is already over 1 at 0.3 eV, the lowest energy that is looked at, so no onset is given. A clear window, in which it stays under 1 just above the plasmon, is looked for only where the plasmon lies under 5 eV.", "At 633 nm, depending on the polarisation, it reflects 67% across c and 63% along c, a contrast of 4 points.", "The absorption of a small sphere of it in water has no strong, clear peak between 0.5 and 5 eV, but rises to 55 μm² per μm³ by 5 eV. The sphere's plasmon needs ε₁ near −3.5 and a small ε₂.", "From 1.83 eV to 1.90 eV, ε₁ is negative for one polarisation and positive for another, and that is the widest of several such stretches. But to count as hyperbolic it has to be larger in size than ε₂ in both, and no such range is 0.05 eV wide. Within that stretch it comes nearest at 1.87 eV, where ε is −2.9 + 41i across c and 2.5 + 37i along c.", "The remaining notes are on the crystal's structure and ground state.", "Another structure of this formula, one from Alexandria in space group C2/m, lies 14 meV per atom below the crystal."]}, "run_times": {"this_property": ["r²SCAN single point with independent-particle optics (6 atoms, 704 k-points, 81 bands, k·p interpolation between the k-points): 63 s on 4 vCPUs (Intel Xeon)."]}}